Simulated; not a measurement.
{"formula": "Co2SnP", "space_group": "Pmmn", "property": "Bader charges", "method": {"name": "r²SCAN, with Bader's analysis of the density", "program": "our DFT code", "known_error": "In our tests on over 100 crystals, our DFT code's and VASP's mean charges of an element differed by 0.01 e in the median, and by about 0.3 e at most, in perchlorates, where our DFT code's match a calculation with all the electrons."}, "notes": ["A Bader charge is not an oxidation state: in a salt it's usually smaller, and in an alloy it also counts how the atoms share the space.", "Our own script averages the atoms' charges, and gives any maximum of the density on a bond between two like atoms of a non-metal or metalloid to those atoms.", "Electrons between the atoms, as in an electride, count as an atom's unless the density has a maximum there.", "The values leave out spin–orbit coupling.", "The remaining notes are on the crystal's structure and ground state.", "r²SCAN puts the magnetic metals Cr, Fe and Co too low in energy beside many of their compounds, so one that has been made can seem unstable, most of all where that element is among its competing phases. r²SCAN puts grey tin, the reference for Sn, about 0.1 eV per atom too far below white tin, the metal (against the real difference in Mehl et al., arXiv:2010.07168). So a metal's formation energy can be about 0.1 eV too high for each Sn atom, as our fit to measured intermetallics also finds, with a wide scatter. That changes its energy above the hull only where elemental Sn is a competing phase."], "structure": {"origin_choice": 2, "cell": {"a": 3.513, "b": 5.218, "c": 6.012}, "sites": [["Co", "4e", 0.25, 0.008, 0.1803], ["Sn", "2a", 0.25, 0.25, 0.5773], ["P", "2b", 0.25, 0.75, 0.898]], "relaxed_in": "r²SCAN", "starting_structure": "a calculated one from the Alexandria database"}, "values": {"mean_charges_e": {"Co": -0.04, "Sn": 0.45, "P": -0.36}, "mean_basin_volumes_Å3": {"Co": 11.3, "Sn": 18.7, "P": 13.8}}, "ground_state": {"method": "r²SCAN", "program": "our DFT code", "energy_above_hull_meV_per_atom": 45, "magnetic_order": "none"}, "run_times": {"this_property": ["Our DFT code, r²SCAN single point with Bader charges (8 atoms, 784 k-points): 37 s on 4 vCPUs (AMD EPYC)."]}}